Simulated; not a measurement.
{"formula": "Cd2Sb3Br", "space_group": "C2/c", "property": "electric field gradients and quadrupole couplings", "method": {"name": "r²SCAN+rVV10", "program": "dft", "known_error": "In our tests on 74 crystals, 83 quadrupole couplings of various elements lay typically 10% from the measured ones, and within 25% four times in five, though small ones can be far off."}, "notes": ["The gradients are for atoms at rest. Vzz is the tensor's principal value of largest size. A coupling is the size of eQVzz/h, for the isotope's tabulated quadrupole moment Q (Stone, IAEA, INDC(NDS)-0833, 2021). A site's number counts its element's sites in the structure's order.", "Spin–orbit coupling is left out, which can move the gradients at and beside Sb. In our tests it moved some heavy elements' by next to nothing, and Bi's in Bi₂Se₃ by over half.", "The remaining notes are on the crystal's structure and ground state.", "Without spin–orbit coupling, a narrow gap in r²SCAN+rVV10 of a compound of Sb, Te, Hg or Tl can be too wide as well as too narrow."], "structure": {"cell": {"a": 8.668, "b": 10.318, "c": 8.8, "beta": 102.18}, "sites": [["Cd", "8f", 0.2321, 0.1501, 0.2993], ["Sb", "4e", 0, 0.7776, 0.25], ["Sb", "8f", 0.1471, 0.0472, 0.9819], ["Br", "4e", 0, 0.3389, 0.25]], "relaxed_in": "r²SCAN+rVV10", "starting_structure": "a calculated one, made by putting other elements into a structure from the Materials Project or the Crystallography Open Database and relaxing it with the learned potential PET-OMat"}, "values": {"sites": {"Cd": {"Vzz_1e21_V_per_m2": -13.0, "asymmetry": 0.35}, "Sb1": {"Vzz_1e21_V_per_m2": -26.7, "asymmetry": 0.69, "isotope": "121Sb", "quadrupole_coupling_size_MHz": 351, "highest_NQR_line_MHz": 97.7}, "Sb2": {"Vzz_1e21_V_per_m2": -26.6, "asymmetry": 0.43, "isotope": "121Sb", "quadrupole_coupling_size_MHz": 350, "highest_NQR_line_MHz": 101}, "Br": {"Vzz_1e21_V_per_m2": -16.5, "asymmetry": 0.12, "Vzz_axis": "along c", "isotope": "79Br", "quadrupole_coupling_size_MHz": 123, "highest_NQR_line_MHz": 61.7}}}, "ground_state": {"method": "r²SCAN+rVV10", "program": "dft", "energy_above_hull_meV_per_atom": 20, "magnetic_order": "none"}, "notes_on_the_results": {"notes": ["By Löwdin's projections, Br's p orbital along the axis of Vzz holds 1.96 electrons, and the two across it 1.85 each on average. These counts move charge from anions to cations, so they compare only between sites with like neighbours, and to about 0.03 electron. In our tests an imbalance of under 0.2 electron followed the gradient poorly."]}, "run_times": {"this_property": ["r²SCAN+rVV10 single point with electric field gradients (12 atoms, 120 k-points): 17 s on 16 vCPUs (Intel Xeon).", "r²SCAN+rVV10 single point (12 atoms, 120 k-points): 19 s on 16 vCPUs (Intel Xeon).", "Together these used 9.6 vCPU-minutes."]}}